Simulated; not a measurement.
{"formula": "La3ZnGe", "space_group": "P-1", "property": "plasma frequency and Fermi velocity", "method": {"name": "r²SCAN", "program": "The DFT code and BoltzTraP2 26.3.1", "known_error": "In our tests on 28 metals, its plasma frequencies missed the measured ones by 13% in the median and were mostly too high, most of all in the magnets Fe and FeSn, at 1.7 and 2.6 times the measured."}, "notes": ["BoltzTraP2 interpolated the bands from 2809 irreducible k-points. The sums over the Fermi surface are at 300 K, without spin–orbit coupling. The plasma frequency is Drude's, unscreened. All electrons are taken to have one mean free path λ, which isn't calculated. Correlations that make electrons heavier are left out.", "These are the figures of the magnetic order that is given, and can change much with that order.", "The remaining notes are on the crystal's structure and ground state.", "r²SCAN can give a metal moments that are too large, or that the real one lacks, and can choose the wrong order."], "caution": "The crystal's structure or ground state is in some doubt; see the notes after the results.", "values": {"plasma_frequency_eV": 1.83, "rms_fermi_velocity_1e5_m_per_s": 2.25, "resistivity_times_mean_free_path_1e-16_ohm_m2": 36.1, "lowest_plasma_frequency_eV": 1.27, "highest_plasma_frequency_eV": 2.12, "resistivity_times_mean_free_path_along_best_axis_1e-16_ohm_m2": 28.8, "resistivity_times_mean_free_path_along_worst_axis_1e-16_ohm_m2": 64.4, "spin_polarisation_of_current_percent": 28}, "structure": {"cell": {"a": 4.251, "b": 8.103, "c": 8.956, "alpha": 87.05, "beta": 88.79, "gamma": 76.25}, "sites": [["La", "2i", 0.0396, 0.4148, 0.1661], ["La", "2i", 0.2352, 0.019, 0.8234], ["La", "2i", 0.3544, 0.6965, 0.428], ["Zn", "2i", 0.2323, 0.0782, 0.4305], ["Ge", "2i", 0.3926, 0.7189, 0.0728]], "relaxed_in": "r²SCAN", "starting_structure": "a calculated one from the Alexandria database"}, "ground_state": {"method": "r²SCAN", "program": "dft", "energy_above_hull_meV_per_atom": 88, "magnetic_order": "ferromagnetic", "kind_of_order_is_decided_in_this_method": false}, "notes_on_the_results": {"notes": ["The plasma frequency is 2.12 eV at 10° from a, 1.98 at 13° from the normal to the ac plane and 1.27 at 5° from the normal to the ab plane, with a root mean square of 1.83.", "The resistivity times λ is 28.8 × 10⁻¹⁶ Ω m² at 19° from [110], 30.5 at 16° from [1−10] and 64.4 at 4° from the normal to the ab plane, with a harmonic mean of 36.1.", "The mean plasma frequency is 1.46 eV for the majority spin and 1.10 eV for the minority spin, which add in squares. In these sums the two spins have 0.49 and 0.27 states per eV and atom, with root-mean-square velocities of 2.24 and 2.26 × 10⁵ m/s. With one relaxation time, the current's spin polarisation is 28%, in favour of the majority spin.", "The remaining notes are on the crystal's structure and ground state.", "The magnetic order is undecided, since the lowest states are too close to rank with confidence."]}, "run_times": {"this_property": ["r²SCAN single point with band energies, 9 runs (10 atoms, 360 k-points, spin-polarised): from 72 s (bands at 365 k-points) to 2.4 min (bands at 1,009 k-points) on 16 vCPUs, summing to 16 min.", "BoltzTraP2, band interpolation and Boltzmann transport, 4 runs (10 atoms, 15 bands): from 3 s (133 irreducible k-points) to 43 s (2,809 irreducible k-points) on 4 vCPUs (AMD EPYC), summing to 59 s.", "Together these used 4.2 vCPU-hours."]}}